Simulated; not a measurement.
{"material": "amorphous Ga₀.₆Y₀.₄O₁.₂₉N₀.₁₄ on 4H-SiC", "family": "amorphous insulators on GaN and silicon carbide", "design": {"channel": "4H-SiC", "host": "Ga", "guest": "Y", "share": 0.4, "nitrogen": 0.1}, "what": "one periodic stack of amorphous Ga₀.₆Y₀.₄O₁.₂₉N₀.₁₄ and 4H-SiC(0001), with two interfaces", "formula": "Ga27Y18C120H24N7O69Si120", "method": "Quenched from the melt with the learned potential PET-MAD, and partly relaxed in r²SCAN with the channel's inner planes held. The barriers use this stack's line-up, HSE06 edges for the channel, and dielectric-dependent PBE0 edges for the vibrating glass. The channel is two mirrored halves, whose backs are capped with hydrogen and face each other across a gap.", "check_against_measurements": {"summary": "Barriers for holes were compared with 18 photoemission values from three groups, mostly of simple oxides on GaN. A change of insulator within one group's values was 0.63 eV off, against 1.03 eV for predicting no change, but among the metal oxides alone it was hardly better than predicting no change. Barriers for electrons failed the same check (1.6 eV off, no better than no change), and oxynitrides, the interface's own dipole and the other properties are unchecked.", "properties": {"barrier for holes": {"bar": "missed, with an error in a change of 0.63 eV, where 0.5 was allowed and predicting no change gives 1.03", "least_change_taken_as_resolved": "0.65 eV"}}, "failed": {"barrier for electrons": "an error in a change of 1.63 eV, against a bar of 0.50 and 1.60 for predicting no change"}}, "known_limit": "Against 12 measured cases on GaN and SiC, ten of this method's conduction edges were within about 0.8 eV, as often high as low. MgO's was about 3 eV too low, and that of an oxide of Al and Ti 1.5 eV too high. So a change in the barrier for electrons between insulators was no better than predicting none.", "caveats": ["By our own rule, a cell is partly crystallised if its cations' strongest Bragg peak is over half a perfect crystal's. Glassy ones have 0.15 to 0.4 of it, and some lie between.", "The hybrid's gaps of these glasses can miss those of real films by about 2 eV either way. Silica's is 9.9 eV against a measured 8.9 (Afanas'ev and Stesmans, 2000), and MgO's barriers on GaN are 2.3 eV for holes and 0.1 for electrons, against a measured 1.2 and 2.8 (Supardan and colleagues, 2019)."], "quench_ps": 13.8, "partly_crystallised": false, "strongest_bragg_peak_of_the_cations": 0.333, "barriers_ev": {"electrons": 0.201, "holes": 1.477}, "r2scan_gap_at_one_k_point_ev": 2.448, "largest_force_left_ev_angstrom": 0.129, "structure_from_learned_potential": {"lattice_angstrom": [[9.228, 5.328, 0.0], [-9.228, 5.328, 0.0], [0.0, 0.0, 45.898]], "sites_fractional": [["Si", 0.9951, 0.5041, 0.5983], ["Si", 0.1641, 0.8361, 0.5975], ["Si", 0.9985, 0.0007, 0.5968], ["Si", 0.1653, 0.3386, 0.5985], ["Si", 0.3343, 0.6709, 0.5985], ["Si", 0.3367, 0.172, 0.5988], ["Si", 0.5001, 0.5064, 0.5969], ["Si", 0.6655, 0.838, 0.5971], ["Si", 0.5038, 0.0058, 0.5965], ["Si", 0.6691, 0.3391, 0.5952], ["Si", 0.8327, 0.6725, 0.5949], ["Si", 0.8353, 0.1716, 0.5972], ["C", 0.1655, 0.6691, 0.5849], ["C", 0.3333, 0.0036, 0.5847], ["C", 0.168, 0.1707, 0.5851], ["C", 0.3323, 0.5035, 0.584], ["C", 0.499, 0.8364, 0.5834], ["C", 0.4996, 0.3373, 0.5836], ["C", 0.6653, 0.6717, 0.5831], ["C", 0.8333, 0.0033, 0.5835], ["C", 0.6692, 0.1716, 0.583], ["C", 0.8336, 0.5053, 0.5825], ["C", 0.0007, 0.837, 0.5825], ["C", 1.0, 0.3393, 0.5841], ["Si", 0.1664, 0.6668, 0.5429], ["Si", 0.3332, 0.0007, 0.5427], ["Si", 0.1672, 0.1676, 0.5429], ["Si", 0.3329, 0.5005, 0.5426], ["Si", 0.4996, 0.8335, 0.5423], ["Si", 0.4993, 0.3337, 0.5422], ["Si", 0.6661, 0.6676, 0.542], ["Si", 0.8331, 0.0004, 0.5423], ["Si", 0.6672, 0.1673, 0.542], ["Si", 0.8338, 0.5008, 0.5417], ["Si", 0.0004, 0.834, 0.5418], ["Si", 0.0001, 0.3345, 0.5426], ["C", 0.1667, 0.5, 0.5286], ["C", 0.3333, 0.8333, 0.5286], ["C", 0.1667, 1.0, 0.5286], ["C", 0.3333, 0.3333, 0.5286], ["C", 0.5, 0.6667, 0.5286], ["C", 0.5, 0.1667, 0.5286], ["C", 0.6667, 0.5, 0.5286], ["C", 0.8333, 0.8333, 0.5286], ["C", 0.6667, 1.0, 0.5286], ["C", 0.8333, 0.3333, 0.5286], ["C", 0.0, 0.6667, 0.5286], ["C", 0.0, 0.1667, 0.5286], ["Si", 0.1667, 0.5, 0.4874], ["Si", 0.3333, 0.8333, 0.4874], ["Si", 0.1667, 1.0, 0.4874], ["Si", 0.3333, 0.3333, 0.4874], ["Si", 0.5, 0.6667, 0.4874], ["Si", 0.5, 0.1667, 0.4874], ["Si", 0.6667, 0.5, 0.4874], ["Si", 0.8333, 0.8333, 0.4874], ["Si", 0.6667, 1.0, 0.4874], ["Si", 0.8333, 0.3333, 0.4874], ["Si", 0.0, 0.6667, 0.4874], ["Si", 0.0, 0.1667, 0.4874], ["C", 0.1667, 0.6667, 0.4736], ["C", 0.3333, 0.0, 0.4736], ["C", 0.1667, 0.1667, 0.4736], ["C", 0.3333, 0.5, 0.4736], ["C", 0.5, 0.8333, 0.4736], ["C", 0.5, 0.3333, 0.4736], ["C", 0.6667, 0.6667, 0.4736], ["C", 0.8333, 0.0, 0.4736], ["C", 0.6667, 0.1667, 0.4736], ["C", 0.8333, 0.5, 0.4736], ["C", 0.0, 0.8333, 0.4736], ["C", 0.0, 0.3333, 0.4736], ["Si", 0.1667, 0.6667, 0.4325], ["Si", 0.3333, 0.0, 0.4325], ["Si", 0.1667, 0.1667, 0.4325], ["Si", 0.3333, 0.5, 0.4325], ["Si", 0.5, 0.8333, 0.4325], ["Si", 0.5, 0.3333, 0.4325], ["Si", 0.6667, 0.6667, 0.4325], ["Si", 0.8333, 0.0, 0.4325], ["Si", 0.6667, 0.1667, 0.4325], ["Si", 0.8333, 0.5, 0.4325], ["Si", 0.0, 0.8333, 0.4325], ["Si", 0.0, 0.3333, 0.4325], ["C", 1.0, 0.5, 0.4189], ["C", 0.1667, 0.8333, 0.4189], ["C", 0.0, 0.0, 0.4189], ["C", 0.1667, 0.3333, 0.4189], ["C", 0.3333, 0.6667, 0.4189], ["C", 0.3333, 0.1667, 0.4189], ["C", 0.5, 0.5, 0.4189], ["C", 0.6667, 0.8333, 0.4189], ["C", 0.5, 1.0, 0.4189], ["C", 0.6667, 0.3333, 0.4189], ["C", 0.8333, 0.6667, 0.4189], ["C", 0.8333, 0.1667, 0.4189], ["Si", 1.0, 0.5, 0.3776], ["Si", 0.1667, 0.8333, 0.3776], ["Si", 0.0, 0.0, 0.3776], ["Si", 0.1667, 0.3333, 0.3776], ["Si", 0.3333, 0.6667, 0.3776], ["Si", 0.3333, 0.1667, 0.3776], ["Si", 0.5, 0.5, 0.3776], ["Si", 0.6667, 0.8333, 0.3776], ["Si", 0.5, 1.0, 0.3776], ["Si", 0.6667, 0.3333, 0.3776], ["Si", 0.8333, 0.6667, 0.3776], ["Si", 0.8333, 0.1667, 0.3776], ["C", 0.1667, 0.6667, 0.3639], ["C", 0.3333, 0.0, 0.3639], ["C", 0.1667, 0.1667, 0.3639], ["C", 0.3333, 0.5, 0.3639], ["C", 0.5, 0.8333, 0.3639], ["C", 0.5, 0.3333, 0.3639], ["C", 0.6667, 0.6667, 0.3639], ["C", 0.8333, 0.0, 0.3639], ["C", 0.6667, 0.1667, 0.3639], ["C", 0.8333, 0.5, 0.3639], ["C", 0.0, 0.8333, 0.3639], ["C", 0.0, 0.3333, 0.3639], ["H", 0.1667, 0.6667, 0.3406], ["H", 0.3333, 0.0, 0.3406], ["H", 0.1667, 0.1667, 0.3406], ["H", 0.3333, 0.5, 0.3406], ["H", 0.5, 0.8333, 0.3406], ["H", 0.5, 0.3333, 0.3406], ["H", 0.6667, 0.6667, 0.3406], ["H", 0.8333, 0.0, 0.3406], ["H", 0.6667, 0.1667, 0.3406], ["H", 0.8333, 0.5, 0.3406], ["H", 0.0, 0.8333, 0.3406], ["H", 0.0, 0.3333, 0.3406], ["Si", 0.0004, 0.4995, 0.0001], ["Si", 0.1639, 0.8266, 0.0033], ["Si", 0.0023, 0.9961, 0.0006], ["Si", 0.1651, 0.3282, 0.9994], ["Si", 0.3331, 0.6638, 0.0006], ["Si", 0.3294, 0.1654, 0.9999], ["Si", 0.4985, 0.4999, 1.0], ["Si", 0.6597, 0.8281, 0.9984], ["Si", 0.496, 0.998, 0.9988], ["Si", 0.664, 0.336, 0.0005], ["Si", 0.8318, 0.6648, 0.9996], ["Si", 0.8311, 0.172, 0.9995], ["C", 0.1662, 0.6615, 0.0146], ["C", 0.3315, 0.9992, 0.0138], ["C", 0.1644, 0.1635, 0.0144], ["C", 0.3317, 0.4967, 0.0136], ["C", 0.4985, 0.8329, 0.0135], ["C", 0.4969, 0.3326, 0.0132], ["C", 0.6655, 0.6664, 0.0135], ["C", 0.8316, 1.0, 0.0106], ["C", 0.6635, 0.1671, 0.013], ["C", 0.8334, 0.4994, 0.0138], ["C", 0.9969, 0.8296, 0.0146], ["C", 0.9993, 0.3327, 0.0133], ["Si", 0.1665, 0.6653, 0.0554], ["Si", 0.3335, 0.0004, 0.0549], ["Si", 0.1664, 0.1661, 0.0551], ["Si", 0.3332, 0.4994, 0.0547], ["Si", 0.4999, 0.8333, 0.0546], ["Si", 0.4993, 0.3333, 0.0548], ["Si", 0.6663, 0.6667, 0.0546], ["Si", 0.8329, 0.0001, 0.054], ["Si", 0.6662, 0.1668, 0.0546], ["Si", 0.8335, 0.5001, 0.0549], ["Si", 0.9991, 0.8326, 0.0554], ["Si", 0.9998, 0.3332, 0.0547], ["C", 0.1667, 0.5, 0.0685], ["C", 0.3333, 0.8333, 0.0685], ["C", 0.1667, 1.0, 0.0685], ["C", 0.3333, 0.3333, 0.0685], ["C", 0.5, 0.6667, 0.0685], ["C", 0.5, 0.1667, 0.0685], ["C", 0.6667, 0.5, 0.0685], ["C", 0.8333, 0.8333, 0.0685], ["C", 0.6667, 1.0, 0.0685], ["C", 0.8333, 0.3333, 0.0685], ["C", 0.0, 0.6667, 0.0685], ["C", 0.0, 0.1667, 0.0685], ["Si", 0.1667, 0.5, 0.1097], ["Si", 0.3333, 0.8333, 0.1097], ["Si", 0.1667, 1.0, 0.1097], ["Si", 0.3333, 0.3333, 0.1097], ["Si", 0.5, 0.6667, 0.1097], ["Si", 0.5, 0.1667, 0.1097], ["Si", 0.6667, 0.5, 0.1097], ["Si", 0.8333, 0.8333, 0.1097], ["Si", 0.6667, 1.0, 0.1097], ["Si", 0.8333, 0.3333, 0.1097], ["Si", 0.0, 0.6667, 0.1097], ["Si", 0.0, 0.1667, 0.1097], ["C", 0.1667, 0.6667, 0.1235], ["C", 0.3333, 0.0, 0.1235], ["C", 0.1667, 0.1667, 0.1235], ["C", 0.3333, 0.5, 0.1235], ["C", 0.5, 0.8333, 0.1235], ["C", 0.5, 0.3333, 0.1235], ["C", 0.6667, 0.6667, 0.1235], ["C", 0.8333, 0.0, 0.1235], ["C", 0.6667, 0.1667, 0.1235], ["C", 0.8333, 0.5, 0.1235], ["C", 0.0, 0.8333, 0.1235], ["C", 0.0, 0.3333, 0.1235], ["Si", 0.1667, 0.6667, 0.1646], ["Si", 0.3333, 0.0, 0.1646], ["Si", 0.1667, 0.1667, 0.1646], ["Si", 0.3333, 0.5, 0.1646], ["Si", 0.5, 0.8333, 0.1646], ["Si", 0.5, 0.3333, 0.1646], ["Si", 0.6667, 0.6667, 0.1646], ["Si", 0.8333, 0.0, 0.1646], ["Si", 0.6667, 0.1667, 0.1646], ["Si", 0.8333, 0.5, 0.1646], ["Si", 0.0, 0.8333, 0.1646], ["Si", 0.0, 0.3333, 0.1646], ["C", 1.0, 0.5, 0.1782], ["C", 0.1667, 0.8333, 0.1782], ["C", 0.0, 0.0, 0.1782], ["C", 0.1667, 0.3333, 0.1782], ["C", 0.3333, 0.6667, 0.1782], ["C", 0.3333, 0.1667, 0.1782], ["C", 0.5, 0.5, 0.1782], ["C", 0.6667, 0.8333, 0.1782], ["C", 0.5, 1.0, 0.1782], ["C", 0.6667, 0.3333, 0.1782], ["C", 0.8333, 0.6667, 0.1782], ["C", 0.8333, 0.1667, 0.1782], ["Si", 1.0, 0.5, 0.2194], ["Si", 0.1667, 0.8333, 0.2194], ["Si", 0.0, 0.0, 0.2194], ["Si", 0.1667, 0.3333, 0.2194], ["Si", 0.3333, 0.6667, 0.2194], ["Si", 0.3333, 0.1667, 0.2194], ["Si", 0.5, 0.5, 0.2194], ["Si", 0.6667, 0.8333, 0.2194], ["Si", 0.5, 1.0, 0.2194], ["Si", 0.6667, 0.3333, 0.2194], ["Si", 0.8333, 0.6667, 0.2194], ["Si", 0.8333, 0.1667, 0.2194], ["C", 0.1667, 0.6667, 0.2332], ["C", 0.3333, 0.0, 0.2332], ["C", 0.1667, 0.1667, 0.2332], ["C", 0.3333, 0.5, 0.2332], ["C", 0.5, 0.8333, 0.2332], ["C", 0.5, 0.3333, 0.2332], ["C", 0.6667, 0.6667, 0.2332], ["C", 0.8333, 0.0, 0.2332], ["C", 0.6667, 0.1667, 0.2332], ["C", 0.8333, 0.5, 0.2332], ["C", 0.0, 0.8333, 0.2332], ["C", 0.0, 0.3333, 0.2332], ["H", 0.1667, 0.6667, 0.2565], ["H", 0.3333, 0.0, 0.2565], ["H", 0.1667, 0.1667, 0.2565], ["H", 0.3333, 0.5, 0.2565], ["H", 0.5, 0.8333, 0.2565], ["H", 0.5, 0.3333, 0.2565], ["H", 0.6667, 0.6667, 0.2565], ["H", 0.8333, 0.0, 0.2565], ["H", 0.6667, 0.1667, 0.2565], ["H", 0.8333, 0.5, 0.2565], ["H", 0.0, 0.8333, 0.2565], ["H", 0.0, 0.3333, 0.2565], ["Ga", 0.4771, 0.6544, 0.9376], ["Y", 0.5143, 0.6184, 0.8195], ["O", 0.1084, 0.3189, 0.8519], ["O", 0.2689, 0.727, 0.6878], ["Ga", 0.1775, 0.9788, 0.9492], ["Y", 0.4157, 0.3065, 0.7786], ["O", 0.6054, 0.4722, 0.8075], ["N", 0.1767, 0.8103, 0.7477], ["O", 0.1143, 0.61, 0.8855], ["Ga", 0.2724, 0.7287, 0.7273], ["N", 0.2462, 0.9221, 0.9179], ["Ga", 0.6737, 0.528, 0.9426], ["O", 0.5955, 0.2822, 0.8559], ["O", 0.306, 0.4855, 0.9193], ["O", 0.7775, 0.9267, 0.8968], ["Y", 0.7324, 0.5789, 0.7196], ["O", 0.8351, 0.014, 0.679], ["O", 0.335, 0.6618, 0.9651], ["Y", 0.1506, 0.5123, 0.6653], ["O", 0.6202, 0.625, 0.9155], ["Ga", 0.0497, 0.1726, 0.7646], ["O", 0.3261, 0.4426, 0.7953], ["O", 0.0477, 0.1586, 0.9135], ["O", 0.6846, 0.782, 0.8494], ["O", 0.4781, 0.1272, 0.7744], ["N", 0.7451, 0.1211, 0.7318], ["O", 0.3527, 0.9552, 0.8627], ["O", 0.767, 0.3108, 0.7994], ["O", 0.9944, 0.9878, 0.6324], ["Ga", 0.1543, 0.9936, 0.817], ["O", 0.1542, 0.3401, 0.6341], ["O", 0.8123, 0.182, 0.8609], ["O", 0.9773, 0.507, 0.6347], ["O", 0.8422, 0.6999, 0.7578], ["Ga", 0.2075, 0.4922, 0.7753], ["O", 0.8291, 0.6595, 0.9641], ["N", 0.3239, 0.5931, 0.7428], ["O", 0.314, 0.1586, 0.964], ["O", 0.3952, 0.0591, 0.708], ["Y", 0.2674, 0.5075, 0.8736], ["O", 0.8786, 0.4742, 0.7333], ["O", 0.3563, 0.1841, 0.8269], ["Ga", 0.4468, 0.0711, 0.8296], ["O", 0.838, 0.1686, 0.6329], ["O", 0.6507, 0.8216, 0.9624], ["Ga", 0.2442, 0.0184, 0.8839], ["O", 0.0, 0.4989, 0.9636], ["O", 0.827, 0.1883, 0.9628], ["Y", 0.8593, 0.8641, 0.7862], ["O", 0.9205, 0.6777, 0.6817], ["Y", 0.5104, 0.6938, 0.6694], ["Ga", 0.4264, 0.3059, 0.8606], ["Ga", 0.694, 0.0159, 0.6533], ["O", 0.3708, 0.6988, 0.8455], ["O", 0.4698, 0.8888, 0.747], ["Ga", 0.7804, 0.9642, 0.7172], ["O", 0.1561, 0.3122, 0.9647], ["O", 0.8978, 0.7164, 0.8886], ["O", 0.3406, 0.4787, 0.6844], ["O", 0.1555, 0.84, 0.6336], ["Y", 0.165, 0.008, 0.7271], ["O", 0.1159, 0.9897, 0.6819], ["O", 0.1241, 0.569, 0.8026], ["Ga", 0.8298, 0.3527, 0.9454], ["Y", 0.6829, 0.0884, 0.7823], ["O", 0.6015, 0.0731, 0.9029], ["Y", 0.9633, 0.328, 0.8192], ["Y", 0.0504, 0.1631, 0.6672], ["O", 0.6571, 0.8411, 0.6331], ["O", 0.1559, 0.8125, 0.968], ["O", 0.4268, 0.7789, 0.9137], ["O", 0.5491, 0.9421, 0.6819], ["O", 0.0215, 0.332, 0.6947], ["Ga", 0.342, 0.4357, 0.7229], ["Ga", 0.4447, 0.9661, 0.9256], ["O", 0.6438, 0.4445, 0.6788], ["Y", 0.8461, 0.0113, 0.9393], ["Ga", 0.5302, 0.7301, 0.7472], ["Ga", 0.2245, 0.2921, 0.929], ["O", 0.1053, 0.0007, 0.8563], ["O", 0.3587, 0.1839, 0.6357], ["Ga", 0.3408, 0.9361, 0.7696], ["O", 0.0121, 0.9836, 0.9643], ["O", 0.8976, 0.5056, 0.8438], ["Ga", 0.7106, 0.2448, 0.8831], ["O", 0.1508, 0.0837, 0.7824], ["O", 0.5054, 0.5065, 0.9639], ["Y", 0.9811, 0.6232, 0.7708], ["O", 0.8379, 0.6802, 0.6307], ["O", 0.4493, 0.4828, 0.8594], ["N", 0.0238, 0.3331, 0.7649], ["O", 0.6219, 0.7871, 0.783], ["Ga", 0.9972, 0.8361, 0.6557], ["O", 0.9435, 0.0011, 0.7415], ["O", 0.6716, 0.3554, 0.9642], ["Y", 0.568, 0.904, 0.8665], ["Ga", 0.7435, 0.7411, 0.8845], ["Y", 0.1726, 0.7253, 0.8388], ["Ga", 0.716, 0.41, 0.825], ["Ga", 0.5132, 0.3559, 0.6498], ["O", 0.3248, 0.2178, 0.8947], ["Ga", 0.9146, 0.5577, 0.8835], ["O", 0.0035, 0.798, 0.8095], ["O", 0.2286, 0.2432, 0.7361], ["O", 0.2841, 0.916, 0.8086], ["Y", 0.1847, 0.676, 0.9322], ["Y", 0.3439, 0.9458, 0.6653], ["O", 0.3368, 0.6697, 0.6342], ["Ga", 0.9141, 0.32, 0.7288], ["O", 0.6754, 0.3563, 0.6311], ["O", 0.5191, 0.0152, 0.6319], ["N", 0.7922, 0.4056, 0.9094], ["O", 0.5114, 0.4576, 0.7403], ["Ga", 0.5566, 0.0455, 0.7172], ["O", 0.5749, 0.0094, 0.8244], ["O", 0.8891, 0.0899, 0.8002], ["N", 0.6455, 0.7595, 0.7142], ["Ga", 0.8195, 0.5257, 0.6545], ["O", 0.4958, 0.0018, 0.9638], ["O", 0.5056, 0.5107, 0.6329], ["Y", 0.969, 0.1023, 0.8687]]}, "structure_after_r2scan": {"lattice_angstrom": [[9.228, 5.328, 0.0], [-9.228, 5.328, 0.0], [0.0, 0.0, 45.898]], "sites_fractional": [["Si", 0.9943, 0.5, 0.5969], ["Si", 0.1676, 0.8336, 0.5968], ["Si", 0.0032, 0.9991, 0.5971], ["Si", 0.1655, 0.3352, 0.5979], ["Si", 0.3346, 0.6681, 0.5981], ["Si", 0.3354, 0.1725, 0.5987], ["Si", 0.5019, 0.5047, 0.5964], ["Si", 0.6672, 0.8349, 0.5969], ["Si", 0.5013, 0.0041, 0.5971], ["Si", 0.6657, 0.3358, 0.5955], ["Si", 0.8346, 0.6713, 0.5951], ["Si", 0.8328, 0.1675, 0.5977], ["C", 0.1662, 0.666, 0.5841], ["C", 0.333, 0.0035, 0.5842], ["C", 0.1675, 0.1693, 0.5844], ["C", 0.3331, 0.5013, 0.5839], ["C", 0.5002, 0.8351, 0.5838], ["C", 0.499, 0.3357, 0.5831], ["C", 0.6672, 0.6699, 0.5828], ["C", 0.8353, 0.0011, 0.5841], ["C", 0.6679, 0.1693, 0.5832], ["C", 0.8323, 0.5027, 0.5824], ["C", 0.0025, 0.8348, 0.5825], ["C", 0.999, 0.335, 0.584], ["Si", 0.1667, 0.6662, 0.5426], ["Si", 0.3331, 0.001, 0.5427], ["Si", 0.1671, 0.1672, 0.5428], ["Si", 0.333, 0.5001, 0.5426], ["Si", 0.4998, 0.8333, 0.5426], ["Si", 0.4991, 0.3332, 0.5422], ["Si", 0.6665, 0.6672, 0.5419], ["Si", 0.8336, 0.0001, 0.5426], ["Si", 0.667, 0.1669, 0.5423], ["Si", 0.8333, 0.5003, 0.5418], ["Si", 0.0007, 0.8337, 0.5419], ["Si", 0.9997, 0.3335, 0.5426], ["C", 0.1667, 0.5, 0.5286], ["C", 0.3333, 0.8333, 0.5286], ["C", 0.1667, 1.0, 0.5286], ["C", 0.3333, 0.3333, 0.5286], ["C", 0.5, 0.6667, 0.5286], ["C", 0.5, 0.1667, 0.5286], ["C", 0.6667, 0.5, 0.5286], ["C", 0.8333, 0.8333, 0.5286], ["C", 0.6667, 1.0, 0.5286], ["C", 0.8333, 0.3333, 0.5286], ["C", 0.0, 0.6667, 0.5286], ["C", 0.0, 0.1667, 0.5286], ["Si", 0.1667, 0.5, 0.4874], ["Si", 0.3333, 0.8333, 0.4874], ["Si", 0.1667, 1.0, 0.4874], ["Si", 0.3333, 0.3333, 0.4874], ["Si", 0.5, 0.6667, 0.4874], ["Si", 0.5, 0.1667, 0.4874], ["Si", 0.6667, 0.5, 0.4874], ["Si", 0.8333, 0.8333, 0.4874], ["Si", 0.6667, 1.0, 0.4874], ["Si", 0.8333, 0.3333, 0.4874], ["Si", 0.0, 0.6667, 0.4874], ["Si", 0.0, 0.1667, 0.4874], ["C", 0.1667, 0.6667, 0.4736], ["C", 0.3333, 0.0, 0.4736], ["C", 0.1667, 0.1667, 0.4736], ["C", 0.3333, 0.5, 0.4736], ["C", 0.5, 0.8333, 0.4736], ["C", 0.5, 0.3333, 0.4736], ["C", 0.6667, 0.6667, 0.4736], ["C", 0.8333, 0.0, 0.4736], ["C", 0.6667, 0.1667, 0.4736], ["C", 0.8333, 0.5, 0.4736], ["C", 0.0, 0.8333, 0.4736], ["C", 0.0, 0.3333, 0.4736], ["Si", 0.1667, 0.6667, 0.4325], ["Si", 0.3333, 0.0, 0.4325], ["Si", 0.1667, 0.1667, 0.4325], ["Si", 0.3333, 0.5, 0.4325], ["Si", 0.5, 0.8333, 0.4325], ["Si", 0.5, 0.3333, 0.4325], ["Si", 0.6667, 0.6667, 0.4325], ["Si", 0.8333, 0.0, 0.4325], ["Si", 0.6667, 0.1667, 0.4325], ["Si", 0.8333, 0.5, 0.4325], ["Si", 0.0, 0.8333, 0.4325], ["Si", 0.0, 0.3333, 0.4325], ["C", 1.0, 0.5, 0.4189], ["C", 0.1667, 0.8333, 0.4189], ["C", 0.0, 0.0, 0.4189], ["C", 0.1667, 0.3333, 0.4189], ["C", 0.3333, 0.6667, 0.4189], ["C", 0.3333, 0.1667, 0.4189], ["C", 0.5, 0.5, 0.4189], ["C", 0.6667, 0.8333, 0.4189], ["C", 0.5, 1.0, 0.4189], ["C", 0.6667, 0.3333, 0.4189], ["C", 0.8333, 0.6667, 0.4189], ["C", 0.8333, 0.1667, 0.4189], ["Si", 1.0, 0.5, 0.3776], ["Si", 0.1667, 0.8333, 0.3776], ["Si", 0.0, 0.0, 0.3776], ["Si", 0.1667, 0.3333, 0.3776], ["Si", 0.3333, 0.6667, 0.3776], ["Si", 0.3333, 0.1667, 0.3776], ["Si", 0.5, 0.5, 0.3776], ["Si", 0.6667, 0.8333, 0.3776], ["Si", 0.5, 1.0, 0.3776], ["Si", 0.6667, 0.3333, 0.3776], ["Si", 0.8333, 0.6667, 0.3776], ["Si", 0.8333, 0.1667, 0.3776], ["C", 0.1667, 0.6667, 0.3639], ["C", 0.3333, 0.0, 0.3639], ["C", 0.1667, 0.1667, 0.3639], ["C", 0.3333, 0.5, 0.3639], ["C", 0.5, 0.8333, 0.3639], ["C", 0.5, 0.3333, 0.3639], ["C", 0.6667, 0.6667, 0.3639], ["C", 0.8333, 0.0, 0.3639], ["C", 0.6667, 0.1667, 0.3639], ["C", 0.8333, 0.5, 0.3639], ["C", 0.0, 0.8333, 0.3639], ["C", 0.0, 0.3333, 0.3639], ["H", 0.1667, 0.6667, 0.3406], ["H", 0.3333, 0.0, 0.3406], ["H", 0.1667, 0.1667, 0.3406], ["H", 0.3333, 0.5, 0.3406], ["H", 0.5, 0.8333, 0.3406], ["H", 0.5, 0.3333, 0.3406], ["H", 0.6667, 0.6667, 0.3406], ["H", 0.8333, 0.0, 0.3406], ["H", 0.6667, 0.1667, 0.3406], ["H", 0.8333, 0.5, 0.3406], ["H", 0.0, 0.8333, 0.3406], ["H", 0.0, 0.3333, 0.3406], ["Si", 0.0005, 0.4993, 0.0001], ["Si", 0.1639, 0.8263, 0.002], ["Si", 0.0042, 0.9948, 0.0003], ["Si", 0.1617, 0.3291, 0.0011], ["Si", 0.3337, 0.6629, 0.0004], ["Si", 0.3292, 0.1663, 0.9992], ["Si", 0.4996, 0.5002, 0.0015], ["Si", 0.6626, 0.828, 0.9985], ["Si", 0.4986, 0.9975, 0.9981], ["Si", 0.6678, 0.3357, 0.9995], ["Si", 0.8344, 0.6665, 0.0005], ["Si", 0.8329, 0.1682, 0.9997], ["C", 0.1672, 0.6624, 0.0141], ["C", 0.3324, 0.9997, 0.0126], ["C", 0.1656, 0.1642, 0.0143], ["C", 0.3318, 0.4965, 0.0141], ["C", 0.4996, 0.8324, 0.0131], ["C", 0.4989, 0.3311, 0.0125], ["C", 0.6667, 0.6663, 0.0142], ["C", 0.8337, 0.9984, 0.0112], ["C", 0.665, 0.1665, 0.0125], ["C", 0.8336, 0.4991, 0.0138], ["C", 0.9995, 0.8299, 0.015], ["C", 0.9973, 0.3324, 0.0142], ["Si", 0.1666, 0.6654, 0.0551], ["Si", 0.3334, 0.0004, 0.0543], ["Si", 0.1666, 0.1659, 0.0551], ["Si", 0.3331, 0.4995, 0.055], ["Si", 0.5, 0.8332, 0.0544], ["Si", 0.4997, 0.3324, 0.0546], ["Si", 0.6667, 0.6671, 0.0549], ["Si", 0.8333, 0.9996, 0.054], ["Si", 0.6663, 0.1669, 0.0543], ["Si", 0.8335, 0.4996, 0.0548], ["Si", 0.9996, 0.8326, 0.0554], ["Si", 0.9992, 0.3332, 0.055], ["C", 0.1667, 0.5, 0.0685], ["C", 0.3333, 0.8333, 0.0685], ["C", 0.1667, 1.0, 0.0685], ["C", 0.3333, 0.3333, 0.0685], ["C", 0.5, 0.6667, 0.0685], ["C", 0.5, 0.1667, 0.0685], ["C", 0.6667, 0.5, 0.0685], ["C", 0.8333, 0.8333, 0.0685], ["C", 0.6667, 1.0, 0.0685], ["C", 0.8333, 0.3333, 0.0685], ["C", 0.0, 0.6667, 0.0685], ["C", 0.0, 0.1667, 0.0685], ["Si", 0.1667, 0.5, 0.1097], ["Si", 0.3333, 0.8333, 0.1097], ["Si", 0.1667, 1.0, 0.1097], ["Si", 0.3333, 0.3333, 0.1097], ["Si", 0.5, 0.6667, 0.1097], ["Si", 0.5, 0.1667, 0.1097], ["Si", 0.6667, 0.5, 0.1097], ["Si", 0.8333, 0.8333, 0.1097], ["Si", 0.6667, 1.0, 0.1097], ["Si", 0.8333, 0.3333, 0.1097], ["Si", 0.0, 0.6667, 0.1097], ["Si", 0.0, 0.1667, 0.1097], ["C", 0.1667, 0.6667, 0.1235], ["C", 0.3333, 0.0, 0.1235], ["C", 0.1667, 0.1667, 0.1235], ["C", 0.3333, 0.5, 0.1235], ["C", 0.5, 0.8333, 0.1235], ["C", 0.5, 0.3333, 0.1235], ["C", 0.6667, 0.6667, 0.1235], ["C", 0.8333, 0.0, 0.1235], ["C", 0.6667, 0.1667, 0.1235], ["C", 0.8333, 0.5, 0.1235], ["C", 0.0, 0.8333, 0.1235], ["C", 0.0, 0.3333, 0.1235], ["Si", 0.1667, 0.6667, 0.1646], ["Si", 0.3333, 0.0, 0.1646], ["Si", 0.1667, 0.1667, 0.1646], ["Si", 0.3333, 0.5, 0.1646], ["Si", 0.5, 0.8333, 0.1646], ["Si", 0.5, 0.3333, 0.1646], ["Si", 0.6667, 0.6667, 0.1646], ["Si", 0.8333, 0.0, 0.1646], ["Si", 0.6667, 0.1667, 0.1646], ["Si", 0.8333, 0.5, 0.1646], ["Si", 0.0, 0.8333, 0.1646], ["Si", 0.0, 0.3333, 0.1646], ["C", 1.0, 0.5, 0.1782], ["C", 0.1667, 0.8333, 0.1782], ["C", 0.0, 0.0, 0.1782], ["C", 0.1667, 0.3333, 0.1782], ["C", 0.3333, 0.6667, 0.1782], ["C", 0.3333, 0.1667, 0.1782], ["C", 0.5, 0.5, 0.1782], ["C", 0.6667, 0.8333, 0.1782], ["C", 0.5, 1.0, 0.1782], ["C", 0.6667, 0.3333, 0.1782], ["C", 0.8333, 0.6667, 0.1782], ["C", 0.8333, 0.1667, 0.1782], ["Si", 1.0, 0.5, 0.2194], ["Si", 0.1667, 0.8333, 0.2194], ["Si", 0.0, 0.0, 0.2194], ["Si", 0.1667, 0.3333, 0.2194], ["Si", 0.3333, 0.6667, 0.2194], ["Si", 0.3333, 0.1667, 0.2194], ["Si", 0.5, 0.5, 0.2194], ["Si", 0.6667, 0.8333, 0.2194], ["Si", 0.5, 1.0, 0.2194], ["Si", 0.6667, 0.3333, 0.2194], ["Si", 0.8333, 0.6667, 0.2194], ["Si", 0.8333, 0.1667, 0.2194], ["C", 0.1667, 0.6667, 0.2332], ["C", 0.3333, 0.0, 0.2332], ["C", 0.1667, 0.1667, 0.2332], ["C", 0.3333, 0.5, 0.2332], ["C", 0.5, 0.8333, 0.2332], ["C", 0.5, 0.3333, 0.2332], ["C", 0.6667, 0.6667, 0.2332], ["C", 0.8333, 0.0, 0.2332], ["C", 0.6667, 0.1667, 0.2332], ["C", 0.8333, 0.5, 0.2332], ["C", 0.0, 0.8333, 0.2332], ["C", 0.0, 0.3333, 0.2332], ["H", 0.1667, 0.6667, 0.2565], ["H", 0.3333, 0.0, 0.2565], ["H", 0.1667, 0.1667, 0.2565], ["H", 0.3333, 0.5, 0.2565], ["H", 0.5, 0.8333, 0.2565], ["H", 0.5, 0.3333, 0.2565], ["H", 0.6667, 0.6667, 0.2565], ["H", 0.8333, 0.0, 0.2565], ["H", 0.6667, 0.1667, 0.2565], ["H", 0.8333, 0.5, 0.2565], ["H", 0.0, 0.8333, 0.2565], ["H", 0.0, 0.3333, 0.2565], ["Ga", 0.4796, 0.6376, 0.9388], ["Y", 0.5561, 0.5795, 0.8185], ["O", 0.1456, 0.2855, 0.8524], ["O", 0.3119, 0.6805, 0.688], ["Ga", 0.1869, 0.9751, 0.9458], ["Y", 0.4551, 0.2651, 0.7772], ["O", 0.6469, 0.4303, 0.8059], ["N", 0.2132, 0.7642, 0.7471], ["O", 0.148, 0.5962, 0.8847], ["Ga", 0.3125, 0.6854, 0.7276], ["N", 0.2729, 0.9098, 0.9179], ["Ga", 0.6776, 0.5278, 0.9461], ["O", 0.6349, 0.23, 0.8533], ["O", 0.3269, 0.4547, 0.9213], ["O", 0.8218, 0.8964, 0.8969], ["Y", 0.7739, 0.5521, 0.7185], ["O", 0.8932, 0.0104, 0.679], ["O", 0.3354, 0.6541, 0.9648], ["Y", 0.1349, 0.4911, 0.6628], ["O", 0.6289, 0.6058, 0.9156], ["Ga", 0.0872, 0.1363, 0.7635], ["O", 0.3646, 0.4009, 0.7948], ["O", 0.0863, 0.1314, 0.9161], ["O", 0.7175, 0.7424, 0.8499], ["O", 0.5145, 0.0842, 0.7736], ["N", 0.7771, 0.091, 0.7303], ["O", 0.3944, 0.9169, 0.862], ["O", 0.8086, 0.2683, 0.7974], ["O", 0.0177, 0.9883, 0.6326], ["Ga", 0.1869, 0.9443, 0.8155], ["O", 0.1586, 0.3359, 0.6338], ["O", 0.8427, 0.1206, 0.859], ["O", 0.9737, 0.495, 0.6331], ["O", 0.9002, 0.685, 0.7541], ["Ga", 0.2508, 0.4545, 0.7739], ["O", 0.8337, 0.6658, 0.9652], ["N", 0.3686, 0.5499, 0.7407], ["O", 0.3096, 0.1653, 0.9621], ["O", 0.4167, 0.0121, 0.7088], ["Y", 0.3196, 0.4597, 0.8746], ["O", 0.9114, 0.4416, 0.7327], ["O", 0.3941, 0.1413, 0.8237], ["Ga", 0.4842, 0.0284, 0.8278], ["O", 0.8331, 0.1638, 0.6333], ["O", 0.6573, 0.8189, 0.9625], ["Ga", 0.2826, 0.9844, 0.8809], ["O", 0.9999, 0.4974, 0.9637], ["O", 0.8307, 0.1772, 0.9633], ["Y", 0.9011, 0.8313, 0.7851], ["O", 0.9463, 0.6572, 0.6796], ["Y", 0.5201, 0.6742, 0.6682], ["Ga", 0.4716, 0.2653, 0.8566], ["Ga", 0.7481, 0.0042, 0.6557], ["O", 0.4115, 0.6522, 0.8463], ["O", 0.5065, 0.8483, 0.746], ["Ga", 0.8184, 0.9379, 0.7154], ["O", 0.1424, 0.3165, 0.9665], ["O", 0.9071, 0.657, 0.8932], ["O", 0.3719, 0.3922, 0.6817], ["O", 0.1655, 0.828, 0.6329], ["Y", 0.1879, 0.9587, 0.7274], ["O", 0.1496, 0.9648, 0.6819], ["O", 0.1683, 0.5312, 0.8011], ["Ga", 0.842, 0.3404, 0.9447], ["Y", 0.7192, 0.0453, 0.7806], ["O", 0.6449, 0.0337, 0.905], ["Y", 0.0053, 0.2863, 0.8173], ["Y", 0.1263, 0.1675, 0.6677], ["O", 0.668, 0.8321, 0.6332], ["O", 0.1545, 0.8114, 0.9667], ["O", 0.441, 0.756, 0.9138], ["O", 0.5841, 0.922, 0.6798], ["O", 0.0617, 0.3185, 0.6941], ["Ga", 0.3858, 0.3908, 0.7219], ["Ga", 0.4707, 0.944, 0.925], ["O", 0.6566, 0.4464, 0.6784], ["Y", 0.8485, 0.9988, 0.9377], ["Ga", 0.573, 0.693, 0.7454], ["Ga", 0.2323, 0.275, 0.9381], ["O", 0.1343, 0.9526, 0.8541], ["O", 0.3443, 0.1943, 0.6351], ["Ga", 0.3769, 0.8932, 0.7686], ["O", 0.0166, 0.981, 0.9645], ["O", 0.9339, 0.4619, 0.8421], ["Ga", 0.7539, 0.197, 0.8815], ["O", 0.1748, 0.0301, 0.7809], ["O", 0.5082, 0.5049, 0.9655], ["Y", 0.0159, 0.5862, 0.7712], ["O", 0.8448, 0.6799, 0.631], ["O", 0.5017, 0.4452, 0.8579], ["N", 0.0664, 0.2996, 0.7631], ["O", 0.6627, 0.7478, 0.7815], ["Ga", 0.0129, 0.8259, 0.6552], ["O", 0.9762, 0.9701, 0.74], ["O", 0.6824, 0.3578, 0.9622], ["Y", 0.6109, 0.8705, 0.8653], ["Ga", 0.7715, 0.7056, 0.8859], ["Y", 0.2226, 0.6816, 0.8389], ["Ga", 0.7548, 0.3637, 0.8232], ["Ga", 0.4971, 0.3581, 0.654], ["O", 0.3583, 0.1791, 0.8877], ["Ga", 0.945, 0.5165, 0.8813], ["O", 0.0328, 0.7517, 0.808], ["O", 0.2692, 0.2018, 0.7367], ["O", 0.3179, 0.8711, 0.8077], ["Y", 0.188, 0.6652, 0.931], ["Y", 0.3548, 0.8998, 0.6651], ["O", 0.3347, 0.6652, 0.6341], ["Ga", 0.9489, 0.2881, 0.7285], ["O", 0.6642, 0.3525, 0.6309], ["O", 0.5033, 0.0098, 0.6321], ["N", 0.8499, 0.3549, 0.9056], ["O", 0.5559, 0.4249, 0.7405], ["Ga", 0.5861, 0.0104, 0.7162], ["O", 0.6059, 0.9588, 0.822], ["O", 0.9296, 0.056, 0.7977], ["N", 0.6797, 0.7346, 0.711], ["Ga", 0.8158, 0.5139, 0.6521], ["O", 0.5022, 0.0011, 0.9631], ["O", 0.512, 0.5158, 0.6323], ["Y", 0.0202, 0.0705, 0.8707]]}, "definitions": "The barrier for holes is the channel's valence edge less the insulator's, and that for electrons is the insulator's conduction edge less the channel's. By our own rule, the glass's valence edge passes over one filled level for every 20 anions, which in oxides usually puts it 0.2 to 0.7 eV under the highest, and with nitrogen can put it further. Its conduction edge passes over up to as many empty levels that are spread over fewer than ten atoms.", "run_times": ["r²SCAN and HSE06 on the channel's crystal (8 atoms): 8 s on 16 vCPUs (Intel Xeon).", "melt, quench and vibrations of the glass with PET-MAD, 6 runs (114 atoms): 1,025 to 2,283 s each on 4 vCPUs (AMD EPYC, Intel Xeon).", "r²SCAN relaxation of the glass in the DFT code, 6 runs (114 atoms): 193 to 865 s each on 16 vCPUs (AMD EPYC, Intel Xeon).", "levels of the glass in the DFT code, once with HSE06 and twice with dielectric-dependent PBE0, 6 runs (114 atoms): 347 to 786 s each on 16 vCPUs (AMD EPYC).", "melt and quench of the insulator on the channel with PET-MAD, 10 runs (289 atoms): 1,306 to 3,503 s each on 16 vCPUs (AMD EPYC).", "r²SCAN relaxation of the stack in the DFT code, 10 runs (385 atoms): 258 to 488 s each on 16 vCPUs (AMD EPYC, Intel Xeon)."]}